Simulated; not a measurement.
{"formula": "La6SbAs3P2", "space_group": "C2/m", "property": "Mössbauer parameters", "of": {"nucleus": "121Sb"}, "method": {"name": "r²SCAN+rVV10", "program": "dft", "known_error": "In our tests its isomer shifts missed 16 measured ones by 0.5 mm/s on average, and its quadrupole couplings missed 83 measured ones of various elements, three of them Sb's, by 10% in the median."}, "notes": ["The parameters are for atoms at rest. Velocities are for the γ ray of 37.13 keV. The coupling is eQVzz, for the ground level's tabulated quadrupole moment Q of −543 mb (Stone, IAEA, INDC(NDS)-0833, 2021).", "The isomer shift is against InSb, from the density at the nucleus by a straight line that is fitted to the measured shifts of 16 sites. In our tests that line put InSb itself at +0.47 mm/s, and not at zero. How well it ranks similar crystals hasn't been tested.", "Spin–orbit coupling is left out, which can move the gradients at and beside Sb. In our tests it moved some heavy elements' by next to nothing, and Bi's in Bi₂Se₃ by over half."], "caution": "Some of these results are doubtful; see the notes after them.", "structure": {"cell": {"a": 19.084, "b": 4.376, "c": 8.775, "beta": 103.19}, "sites": [["La", "4i", 0.1687, 0, 0.5803], ["La", "4i", 0.1714, 0, 0.0903], ["La", "4i", 0.4979, 0, 0.7378], ["Sb", "2a", 0, 0, 0], ["As", "2c", 0, 0, 0.5], ["As", "4i", 0.3344, 0, 0.1684], ["P", "4i", 0.332, 0, 0.6643]], "relaxed_in": "r²SCAN+rVV10", "starting_structure": "a calculated one from the Alexandria database"}, "values": {"sites": {"Sb": {"isomer_shift_mm_per_s": 0.92, "quadrupole_coupling_mm_per_s": 0.29, "Vzz_1e21_V_per_m2": -0.66, "asymmetry": 0.75, "Vzz_axis": "at 45° to its shortest bond (to La)"}}}, "ground_state": {"method": "r²SCAN+rVV10", "program": "dft", "energy_above_hull_meV_per_atom": 25, "magnetic_order": "none"}, "notes_on_the_results": {"notes": ["At Sb, a coarser mesh of k-points changes the quadrupole coupling by 0.02 mm/s.", "By Löwdin's projections, Sb's valence shell holds 1.51 s and 3.86 p electrons, of which the p orbital along the axis of Vzz holds 1.29 electrons, and the two across it 1.29 each on average. These counts move charge from anions to cations, so they compare only between sites with like neighbours, and to about 0.03 electron. In our tests an imbalance of under 0.2 electron followed the gradient poorly. In a few test crystals an s electron was worth about −19 mm/s of shift, and a p electron +1.", "The remaining notes are on the crystal's structure and ground state.", "The ground state's bands, in r²SCAN+rVV10, touch or overlap only slightly, and that functional can close a real gap."]}, "run_times": {"this_property": ["r²SCAN+rVV10 single point with electric field gradients, 2 runs (12 atoms): 20 s (288 k-points) and 34 s (648 k-points) on 16 vCPUs (AMD EPYC).", "r²SCAN+rVV10 single point (12 atoms, 288 k-points): 27 s on 16 vCPUs (AMD EPYC).", "Together these used 22 vCPU-minutes."]}}